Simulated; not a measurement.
{"formula": "Li4Fe3V3W2O16", "space_group": "P1", "property": "magnetic ground state among collinear orders", "method": {"name": "r²SCAN+U (U = 2.5 eV on Fe, 1 eV on V and 3 eV on W)", "program": "dft", "known_error": "On oxides and halides with a U in our tests, it told rightly whether a magnet has a net moment or is an antiferromagnet in 158 of 184, missed measured ordered moments by 0.3 μB on average, and gave an order to 10 of 11 that really have none. Its competing phases and elements may have used any of our builds. Put on one zero, their energies agreed within 0.13 meV per atom in nine of ten, but about one magnetic run in fifty ended in another state."}, "notes": ["The moments are spins alone, and a site's is that within a sphere whose radius is about 0.4 of its atom's shortest bond.", "A label such as Fe1 counts that element's sites, in the structure's order.", "The values with spin–orbit coupling rest on a further run, with no atom moved and the spins started along c. All the others leave it out.", "In our tests on oxides, the gap in r²SCAN with a U missed measured ones by 0.5 eV on average, and was about as often too wide as too narrow."], "caution": "Some of these results are doubtful; see the notes after them.", "values": {"magnetic_order": "ferrimagnetic", "kind_of_order_is_decided_in_this_method": false, "net_moment_μB_per_formula_unit": 1.0, "magnetisation_T": 0.04, "site_moments_μB": {"Fe1": -3.28, "Fe2": 3.27, "Fe3": -3.9, "V1": 1.47, "V2": 1.44, "V3": 1.46, "W1": 0.03, "W2": 0.03, "O3": -0.04, "O10": -0.11, "O11": -0.09, "O12": -0.13, "O15": -0.11, "O16": -0.1}, "with_spin_orbit": {"sizes_of_spin_moments_μB": {"Fe": {"from": 3.27, "to": 3.89}, "V": 1.46}, "net_spin_moment_μB_per_formula_unit": 1.0}, "without_it_on_the_same_k_points": {"sizes_of_spin_moments_μB": {"Fe": {"from": 3.27, "to": 3.9}, "V": 1.46}, "net_spin_moment_μB_per_formula_unit": 1.0}, "list_of_orders": [{"order": "the ground state's order (spins opposed in none of the V2–V3 pairs at 2.88 Å, all of the Fe1–Fe2 pairs at 2.89 Å, all at 3.01 Å, none of the V1–V2 pairs at 5.09 Å and none of the Fe1–Fe3 pairs at 5.11 Å)", "energy_meV_per_magnetic_atom": -46}, {"order": "spins opposed in none of the V2–V3 pairs at 2.88 Å, all of the Fe1–Fe2 pairs at 2.89 Å, all at 3.01 Å, all of the V1–V2 pairs at 5.09 Å and none of the Fe1–Fe3 pairs at 5.11 Å", "energy_meV_per_magnetic_atom": -45}, {"order": "spins opposed in none of the V2–V3 pairs at 2.88 Å, all of the Fe1–Fe2 pairs at 2.89 Å, all at 3.01 Å, none of the V1–V2 pairs at 5.09 Å and all of the Fe1–Fe3 pairs at 5.11 Å", "energy_meV_per_magnetic_atom": -45}, {"order": "Fe opposed to V", "energy_meV_per_magnetic_atom": -35}, {"order": "spins opposed in all of the V2–V3 pairs at 2.88 Å, all of the Fe1–Fe2 pairs at 2.89 Å, all at 3.01 Å, none of the V1–V2 pairs at 5.09 Å and none of the Fe1–Fe3 pairs at 5.11 Å", "energy_meV_per_magnetic_atom": -34}, {"order": "parallel spins", "energy_meV_per_magnetic_atom": 0}]}, "structure": {"cell": {"a": 5.89, "b": 5.915, "c": 9.733, "alpha": 90.37, "beta": 90.6, "gamma": 119.67}, "sites": [["Li", "1a", 0, 0, 0], ["Li", "1a", 0.0151, 0.0076, 0.504], ["Li", "1a", 0.3398, 0.6646, 0.4226], ["Li", "1a", 0.67, 0.3276, 0.9237], ["Fe", "1a", 0.1784, 0.8284, 0.7278], ["Fe", "1a", 0.67, 0.835, 0.7269], ["Fe", "1a", 0.8239, 0.6523, 0.2306], ["V", "1a", 0.1922, 0.3468, 0.7353], ["V", "1a", 0.3516, 0.1708, 0.2284], ["V", "1a", 0.8403, 0.171, 0.2297], ["W", "1a", 0.3324, 0.6671, 1.0018], ["W", "1a", 0.6778, 0.3377, 0.5045], ["O", "1a", 0.0111, 0.0038, 0.8137], ["O", "1a", 0.0427, 0.5005, 0.8769], ["O", "1a", 0.1725, 0.8169, 0.1083], ["O", "1a", 0.1856, 0.3385, 0.1108], ["O", "1a", 0.3379, 0.6613, 0.6261], ["O", "1a", 0.3677, 0.1924, 0.5986], ["O", "1a", 0.4731, 0.5014, 0.8712], ["O", "1a", 0.4883, 0.954, 0.8868], ["O", "1a", 0.5259, 0.0435, 0.3595], ["O", "1a", 0.5267, 0.4788, 0.3598], ["O", "1a", 0.6626, 0.8204, 0.1092], ["O", "1a", 0.6703, 0.3228, 0.1226], ["O", "1a", 0.8401, 0.6593, 0.5836], ["O", "1a", 0.8532, 0.1947, 0.5971], ["O", "1a", 0.9657, 0.47, 0.3563], ["O", "1a", 1.0129, 1.0009, 0.3174]], "relaxed_in": "r²SCAN+U (U = 2.5 eV on Fe, 1 eV on V and 3 eV on W)", "starting_structure": "a calculated one from the Materials Project"}, "ground_state": {"method": "r²SCAN+U", "program": "dft", "energy_above_hull_meV_per_atom": 43}, "notes_on_the_results": {"notes": ["By their coarse meshes of k-points, the list's energies can be several meV off.", "The magnetic order is undecided, since the lowest states are too close to rank with confidence. One of them has opposed spins and no net moment, and the values are for another. Spins are opposed in all of the Fe3–V2 pairs at 2.83 Å and in none of the Fe2–V1 pairs at 2.87 Å.", "This is the lowest state found from 49 collinear starts. The list's distances and energies, per Fe or V atom, are from rougher runs with fewer k-points, on the structure relaxed from parallel spins. With the two compared states relaxed and with the full k-points, this state lies 51 meV per Fe or V atom below parallel spins. The list leaves out further states, from −45 up.", "The electrons with a U may settle in several states, and this is the lowest that a search found in this cell."]}}